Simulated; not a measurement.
{"formula": "La5Y3O12", "space_group": "I2_12_12_1", "property": "refractive index and optical absorption", "method": {"name": "r²SCAN by independent particles, moved to HSE06's gap, without excitons, local fields, phonons or spin–orbit coupling", "program": "dft", "known_error": "In our tests on 54 crystals with direct gaps over 1.2 eV, it missed the refractive index measured below the gap by 3% on average, while Abbe numbers were about a quarter too high, and absorption near the edge was often only half the measured."}, "notes": ["r²SCAN misplaces the f levels of La, so the transitions from or to them are unreliable.", "The remaining notes are on the crystal's structure and ground state.", "The gap in r²SCAN is typically 20 to 30% too narrow, by our tests."], "structure": {"cell": {"a": 11.066, "b": 11.075, "c": 11.144}, "sites": [["La", "4a", 0.2182, 0, 0.25], ["La", "4a", 0.7222, 0, 0.25], ["La", "4b", 0.25, 0.7813, 0], ["La", "4c", 0, 0.25, 0.2144], ["La", "4c", 0, 0.25, 0.7217], ["Y", "4b", 0.25, 0.2848, 0], ["Y", "8d", 0.0003, 0.0039, 0.9976], ["O", "8d", 0.0932, 0.1317, 0.3735], ["O", "8d", 0.1038, 0.3591, 0.8761], ["O", "8d", 0.126, 0.0945, 0.6355], ["O", "8d", 0.1281, 0.4026, 0.1291], ["O", "8d", 0.1346, 0.3746, 0.5964], ["O", "8d", 0.14, 0.1333, 0.0901]], "relaxed_in": "r²SCAN", "starting_structure": "a guess, made by putting other elements into another crystal's structure, and relaxing or resizing it with learned potentials"}, "values": {"refractive_index_at_long_wavelengths": 1.93, "electronic_permittivity": 3.72, "refractive_index_at_589_nm": 1.96, "refractive_index_at_589_nm_by_polarisation": {"along a": 1.97, "along b": 1.96, "along c": 1.96}, "birefringence_at_long_wavelengths": 0.004, "birefringence_at_589_nm": 0.004, "abbe_number": 38, "onset_of_direct_absorption_at_1_per_μm_eV": 5.03, "onset_above_band_gap_eV": 0.36, "onset_of_direct_absorption_at_10_per_μm_eV": 5.84, "direct_absorption_at_589_nm_per_μm": 0, "efficiency_of_an_ideal_solar_cell_0.5_μm_thick_by_direct_absorption_percent": 0.0}, "ground_state": {"method": "r²SCAN", "program": "dft", "energy_above_hull_meV_per_atom": 28, "magnetic_order": "none"}, "notes_on_the_results": {"notes": ["Every transition is moved up by 1.05 eV, which makes the least direct gap 4.88 eV, as in HSE06. The band gap in HSE06 is 4.67 eV, and without phonons nothing is absorbed between the two.", "The transition across r²SCAN's least direct gap, at Γ, is weak: its Kane energy 2|p|²/m is 0.18 eV, as a mean over polarisations (0.00 along a, 0.00 along b and 0.53 along c). The first transition at that point whose mean Kane energy is 1 eV or more lies 1.24 eV higher.", "Some polarisation reaches 1 per μm at 4.95 eV, and at 5.11 eV all of them do, a spread of 0.16 eV. By axis, it is first reached at 5.11 eV along a, 4.95 eV along b and 5.02 eV along c.", "Up to 12 eV, the mean ε₂, smoothed, has peaks of 4.9 at 7.5 eV and 6.1 at 10.6 eV.", "The onsets share the error of HSE06's gap. In our tests on crystals other than halides to which it gave 4 to 6 eV, HSE06 missed 14 measured band gaps by 0.4 eV on average, nearly always too narrow, and 28 edges of absorption by as much, either way."]}, "run_times": {"this_property": ["HSE06 single point with band energies (40 atoms, 2×2×2 k-mesh, bands at 1 k-point): 55 s on 16 vCPUs (AMD EPYC).", "r²SCAN single point with independent-particle optics, 2 runs (40 atoms, 3×3×3 k-mesh): 45 s (1 k-point for the optics, 225 empty bands) and 14 min (287 empty bands) on 16 vCPUs (AMD EPYC).", "Together these used 4.3 vCPU-hours."]}}